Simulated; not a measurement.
{"material": "amorphous SiO₂/largely crystalline HfO₂ with an oxide layer of 75% B and 25% Zr", "family": "dipole layers between amorphous silica and largely crystalline hafnia", "design": {"dopant": "B", "codopant": "Zr", "share": 25}, "added_cations_1e14_per_cm2": {"B": 5.44, "Zr": 1.81}, "method": "Learned potentials made this structure. NEP89 quenched the two films, and PET-MAD relaxed them, and then, with every mass set to 25 u, melted the middle of the stack at 5000 K, held it at 3200 K for 4.5 ps, cooled it to 1400 K in 9 ps and then to 100 K, and relaxed it. r²SCAN at 500 eV (PAW, Γ point, dipole correction) then relaxed it for up to 12 steps, towards 0.12 eV/Å. Atoms tagged 0 stayed where the potentials put them, and those tagged 2 moved as one body. The undoped stacks' and crystalline oxides' values were calculated beforehand in the DFT code, with the same PAW files. A threshold shift is the vacuum step of a blank, which is the same stack with a layer of HfO₂, less this stack's.", "check_against_measurements": "This method missed its check: for six elements, differences between mean shifts were 0.32 V off, where 0.25 was allowed and predicting no change gives 0.44. That supports a large change's direction, and not its size. The other quantities are unchecked. No measured shift was compared for B. No measured shift was compared for Zr.", "limits": "There is no silicon channel, gate metal or fixed charge, and the layer was put at the interface by hand. The potentials have no explicit long-range electrostatics. PET-MAD's energies favour large dipoles more than r²SCAN's do, so it probably exaggerates differences between layers. The slab's free faces can set its gap. The melt's height is fixed by an assumed volume for each oxide, which the added thickness mostly repeats.", "note": "This is one small glass. Its step scatters from glass to glass by 0.6 to 1.2 V, depending on the layer, so only the mean of many is a prediction. A state's shares are as the DFT code divides it among the atoms, and another division would give other shares.", "zero_of_the_shifts": "The blank only adds HfO₂ to HfO₂, which should shift nothing, yet its vacuum step lies 0.26 ± 0.05 V from that of the stack with no layer, for an unknown cause. So the zero of these shifts is unsure by about that much, and those from the blank were mostly more negative than the measured ones. This layer's mean shift is negative from the blank and positive from the stack with no layer, so the calculation doesn't show which way it moves a threshold.", "threshold_shift_of_all_cells_V": {"mean": -0.006, "standard_error": 0.083, "cells": 126, "mean_from_the_stack_with_no_layer": 0.252}, "r2SCAN": {"vacuum_step_hafnia_less_silica_eV": -1.802, "slab_gap_eV": 4.196, "highest_filled_state_shares": {"O": 0.94, "Si": 0.0, "Hf": 0.03, "B": 0.02, "Zr": 0.01}, "lowest_empty_state_shares": {"O": 0.39, "Si": 0.0, "Hf": 0.6, "B": 0.0, "Zr": 0.01}, "threshold_shift_V": 0.413, "largest_force_left_eV_per_angstrom": 0.072, "dopants": {"B": {"effective_coordination_number": 2.89, "oxygen_bond_angstrom": 1.37, "share_of_its_oxygens_on_Si": 0.18, "share_of_its_oxygens_on_Hf": 0.65}, "Zr": {"effective_coordination_number": 5.11, "oxygen_bond_angstrom": 2.047, "share_of_its_oxygens_on_Si": 0.0, "share_of_its_oxygens_on_Hf": 0.82}}, "Si_O_Si_bridges": 46, "oxygens_on_one_Si": 4, "O_O_bonds": 0}, "structure_from_the_learned_potentials": {"cell_angstrom": [10.5, 10.5, 29.0], "elements": "O O O Si O O Si Si O O O O O O Si O O Si Si O O O Si O O Si Si Si Si O O O Si Si O O O O O O O O O Si O Si O O O O O O Si Si Si O Si O Si O Si O O Si O Si Si O O O O O O O Hf O O O Hf O O O Hf O O O O Hf Hf Hf O Hf Hf Hf O Hf Hf O Hf O Hf Hf O O O Hf Hf O O O O O Hf O O O Hf O O O Hf Hf O Hf O Hf Hf O O O O O O O O O Hf O O O O O O O B O O O O O O B B Zr B O O O B O O O B Zr O", "tags": "001010111011001110000110000011110101011110001100110011000111111100001100212122211211121222112121112111212212211112122212222121111112221122221212111111111111111111111", "positions_angstrom": [[1.993, 1.491, 8.977], [4.124, 2.274, 7.58], [2.366, 8.523, 12.336], [9.264, 4.665, 6.055], [8.789, 9.249, 10.387], [5.684, 2.677, 5.548], [4.487, 10.042, 9.628], [3.633, 3.962, 11.339], [7.806, 1.091, 10.182], [8.797, 4.752, 7.61], [7.387, 8.107, 12.268], [0.851, 5.825, 9.933], [2.145, 7.383, 8.04], [10.11, 0.345, 8.732], [6.367, 5.224, 10.76], [9.957, 8.988, 12.82], [3.431, 3.636, 9.775], [0.971, 0.713, 7.969], [4.201, 2.12, 5.974], [4.209, 0.537, 5.612], [8.827, 8.846, 6.065], [10.017, 10.055, 18.029], [8.634, 10.469, 9.329], [0.707, 1.694, 6.686], [6.186, 9.282, 6.044], [2.077, 8.446, 6.807], [9.853, 7.606, 6.375], [4.667, 9.713, 6.433], [4.484, 1.319, 11.897], [4.86, 8.18, 12.891], [7.807, 5.068, 11.519], [6.622, 4.654, 9.247], [0.854, 7.152, 9.004], [8.915, 3.873, 11.338], [7.365, 2.613, 7.679], [5.163, 4.458, 11.516], [4.688, 10.034, 8.021], [3.036, 9.436, 9.976], [0.424, 6.462, 12.654], [0.79, 8.296, 10.128], [3.941, 0.103, 12.803], [10.065, 7.369, 8.001], [2.804, 2.816, 5.401], [7.881, 3.848, 8.597], [4.468, 1.024, 10.282], [7.546, 1.38, 11.774], [1.689, 9.894, 7.412], [1.978, 3.761, 7.678], [10.434, 4.176, 11.725], [5.844, 6.742, 10.735], [3.549, 8.567, 6.132], [7.71, 10.076, 8.068], [3.562, 9.096, 13.283], [0.947, 5.431, 11.535], [2.926, 2.761, 8.547], [8.186, 3.61, 5.382], [1.425, 3.113, 6.292], [5.607, 9.246, 10.516], [8.554, 9.171, 11.99], [8.049, 0.09, 12.573], [5.889, 8.079, 11.63], [8.431, 2.634, 12.24], [6.026, 1.667, 12.197], [1.8, 9.19, 10.966], [9.304, 6.249, 5.639], [7.235, 2.443, 6.057], [7.643, 9.903, 6.458], [7.726, 0.898, 5.766], [8.892, 3.443, 9.776], [2.492, 4.994, 11.82], [0.268, 4.088, 5.722], [0.856, 7.983, 5.823], [8.371, 4.818, 23.565], [2.416, 9.104, 17.21], [1.827, 3.065, 23.189], [0.702, 1.355, 16.476], [8.369, 1.319, 23.561], [0.356, 10.066, 21.804], [9.742, 8.316, 22.09], [4.304, 1.411, 19.952], [4.768, 4.333, 16.215], [0.354, 3.068, 21.802], [5.67, 8.357, 17.893], [7.0, 5.196, 19.392], [9.482, 4.851, 19.915], [3.078, 10.073, 21.606], [3.796, 2.662, 17.601], [1.828, 10.066, 23.191], [1.828, 6.565, 23.185], [7.078, 6.566, 23.193], [1.198, 3.467, 18.733], [6.103, 5.111, 17.472], [4.494, 8.318, 22.088], [3.107, 9.96, 19.441], [3.122, 8.318, 23.557], [8.351, 10.021, 19.386], [8.283, 6.706, 19.571], [7.082, 1.206, 19.413], [7.074, 3.066, 23.19], [4.544, 8.465, 16.259], [7.946, 3.172, 19.502], [2.965, 2.924, 19.511], [0.679, 1.317, 23.618], [6.959, 7.022, 16.835], [3.122, 4.816, 23.556], [9.742, 1.316, 22.09], [0.231, 1.61, 18.342], [5.931, 8.32, 23.618], [5.604, 3.065, 21.8], [1.828, 8.395, 19.623], [9.625, 8.363, 19.958], [8.71, 6.71, 15.085], [5.564, 1.423, 18.058], [3.08, 6.568, 21.602], [2.408, 3.96, 16.178], [5.606, 6.568, 21.803], [4.489, 1.316, 22.09], [0.681, 4.819, 23.615], [9.49, 1.302, 19.985], [8.33, 10.067, 21.607], [7.077, 10.066, 23.19], [9.74, 4.817, 22.09], [8.372, 8.316, 23.563], [0.157, 6.772, 14.592], [0.681, 8.314, 23.616], [3.156, 6.63, 19.445], [0.552, 8.176, 18.073], [4.674, 10.124, 18.206], [7.966, 4.995, 16.587], [0.323, 5.025, 15.874], [4.345, 8.295, 19.935], [8.328, 6.566, 21.607], [0.356, 6.566, 21.796], [5.93, 4.816, 23.615], [6.359, 3.251, 18.224], [1.536, 6.227, 18.267], [4.493, 4.816, 22.086], [5.928, 1.316, 23.616], [3.075, 3.062, 21.603], [3.12, 1.318, 23.566], [3.808, 4.74, 19.916], [8.326, 3.07, 21.606], [9.543, 6.744, 17.966], [5.608, 10.067, 21.797], [7.958, 6.293, 16.111], [0.526, 0.369, 13.799], [8.448, 0.118, 15.59], [7.294, 9.801, 17.511], [6.363, 1.069, 16.28], [0.276, 8.332, 15.912], [3.54, 2.591, 12.196], [7.37, 0.171, 16.388], [0.313, 10.142, 12.72], [10.384, 10.345, 15.599], [3.675, 3.673, 16.594], [4.726, 6.519, 18.158], [0.91, 10.44, 11.513], [1.855, 1.06, 19.375], [3.287, 8.898, 16.104], [9.251, 3.044, 17.991], [7.079, 8.322, 19.499], [2.901, 9.15, 14.777], [1.74, 5.028, 15.636], [10.376, 4.838, 17.911], [2.101, 6.099, 14.94]]}, "structure_after_r2SCAN": {"cell_angstrom": [10.5, 10.5, 29.0], "elements": "O O O Si O O Si Si O O O O O O Si O O Si Si O O O Si O O Si Si Si Si O O O Si Si O O O O O O O O O Si O Si O O O O O O Si Si Si O Si O Si O Si O O Si O Si Si O O O O O O O Hf O O O Hf O O O Hf O O O O Hf Hf Hf O Hf Hf Hf O Hf Hf O Hf O Hf Hf O O O Hf Hf O O O O O Hf O O O Hf O O O Hf Hf O Hf O Hf Hf O O O O O O O O O Hf O O O O O O O B O O O O O O B B Zr B O O O B O O O B Zr O", "tags": "001010111011001110000110000011110101011110001100110011000111111100001100212122211211121222112121112111212212211112122212222121111112221122221212111111111111111111111", "positions_angstrom": [[1.993, 1.491, 8.977], [4.124, 2.274, 7.58], [2.405, 8.615, 12.468], [9.264, 4.665, 6.055], [8.911, 9.278, 10.399], [5.684, 2.677, 5.548], [4.648, 10.019, 9.627], [3.656, 3.991, 11.304], [7.843, 1.078, 10.186], [8.797, 4.752, 7.61], [7.599, 8.076, 12.25], [0.83, 5.785, 9.86], [2.145, 7.383, 8.04], [10.11, 0.345, 8.732], [6.409, 5.223, 10.757], [10.203, 9.225, 12.749], [3.471, 3.645, 9.748], [0.971, 0.713, 7.969], [4.201, 2.12, 5.974], [4.209, 0.537, 5.612], [8.827, 8.846, 6.065], [10.701, 10.753, 17.744], [8.65, 10.463, 9.32], [0.707, 1.694, 6.686], [6.186, 9.282, 6.044], [2.077, 8.446, 6.807], [9.853, 7.606, 6.375], [4.667, 9.713, 6.433], [4.592, 1.382, 11.794], [5.019, 8.182, 12.741], [7.805, 4.989, 11.562], [6.622, 4.628, 9.255], [0.854, 7.152, 9.004], [8.954, 3.847, 11.345], [7.365, 2.613, 7.679], [5.147, 4.566, 11.503], [4.688, 10.034, 8.021], [3.294, 9.254, 10.078], [0.526, 6.58, 12.487], [0.918, 8.259, 10.166], [4.121, 0.111, 12.633], [10.065, 7.369, 8.001], [2.804, 2.816, 5.401], [7.881, 3.848, 8.597], [4.559, 1.03, 10.199], [7.619, 1.372, 11.777], [1.689, 9.894, 7.412], [1.978, 3.761, 7.678], [10.457, 4.208, 11.732], [6.036, 6.778, 10.652], [3.549, 8.567, 6.132], [7.71, 10.076, 8.068], [3.802, 9.143, 13.202], [0.964, 5.436, 11.461], [2.926, 2.761, 8.547], [8.186, 3.61, 5.382], [1.425, 3.113, 6.292], [5.868, 9.302, 10.455], [8.713, 9.212, 12.006], [8.04, 0.057, 12.59], [6.12, 8.102, 11.546], [8.582, 2.564, 12.236], [6.112, 1.782, 12.129], [1.966, 9.153, 10.952], [9.304, 6.249, 5.639], [7.235, 2.443, 6.057], [7.643, 9.903, 6.458], [7.726, 0.898, 5.766], [8.901, 3.445, 9.775], [2.495, 4.994, 11.774], [0.268, 4.088, 5.722], [0.856, 7.983, 5.823], [9.133, 5.509, 23.24], [3.205, 9.61, 17.122], [2.588, 3.756, 22.864], [1.46, 1.966, 16.172], [9.13, 2.01, 23.236], [1.117, 10.757, 21.479], [10.503, 9.006, 21.765], [5.057, 2.125, 19.632], [5.453, 5.059, 15.882], [1.115, 3.758, 21.477], [6.359, 9.065, 17.665], [7.716, 5.839, 19.096], [10.216, 5.53, 19.596], [3.84, 10.764, 21.281], [4.513, 3.388, 17.279], [2.589, 10.757, 22.866], [2.589, 7.256, 22.86], [7.84, 7.257, 22.868], [1.945, 4.14, 18.432], [6.801, 5.777, 17.158], [5.255, 9.009, 21.762], [3.789, 10.613, 19.131], [3.883, 9.009, 23.232], [9.06, 10.735, 19.084], [8.962, 7.383, 19.237], [7.806, 1.915, 19.131], [7.836, 3.756, 22.865], [5.294, 9.16, 15.962], [8.7, 3.858, 19.168], [3.713, 3.615, 19.195], [1.44, 2.008, 23.292], [7.739, 7.734, 16.727], [3.883, 5.506, 23.231], [10.503, 2.007, 21.765], [0.98, 2.297, 18.025], [6.692, 9.011, 23.293], [6.365, 3.756, 21.474], [2.532, 9.047, 19.434], [10.35, 9.03, 19.628], [9.384, 7.514, 14.874], [6.281, 2.109, 17.758], [3.842, 7.259, 21.276], [3.086, 4.692, 15.863], [6.368, 7.259, 21.478], [5.25, 2.006, 21.765], [1.442, 5.51, 23.29], [10.231, 2.009, 19.663], [9.091, 10.758, 21.281], [7.838, 10.757, 22.865], [10.501, 5.508, 21.765], [9.133, 9.007, 23.238], [0.781, 7.496, 14.212], [1.442, 9.004, 23.291], [3.881, 7.317, 19.131], [1.232, 8.809, 17.862], [5.351, 10.827, 17.905], [8.592, 5.687, 16.212], [1.001, 5.783, 15.582], [5.096, 8.983, 19.608], [9.09, 7.257, 21.282], [1.118, 7.257, 21.471], [6.691, 5.507, 23.289], [7.142, 3.913, 17.844], [2.253, 6.9, 17.995], [5.254, 5.507, 21.76], [6.689, 2.007, 23.291], [3.836, 3.753, 21.278], [3.882, 2.009, 23.24], [4.554, 5.43, 19.593], [9.087, 3.761, 21.281], [10.254, 7.372, 17.68], [6.369, 10.758, 21.472], [8.66, 7.022, 15.876], [0.831, 0.712, 13.494], [9.075, 0.846, 15.321], [7.925, 10.578, 17.251], [6.929, 1.734, 15.914], [0.936, 8.995, 15.765], [3.605, 2.604, 12.137], [7.97, 0.892, 16.074], [0.554, 10.393, 12.508], [10.986, 10.962, 15.422], [4.364, 4.393, 16.265], [5.427, 7.21, 17.84], [1.159, 10.516, 11.29], [2.6, 1.744, 19.058], [3.974, 9.392, 15.953], [10.006, 3.734, 17.654], [7.812, 9.037, 19.233], [3.338, 9.383, 14.724], [2.393, 5.719, 15.257], [11.146, 5.511, 17.608], [2.726, 6.719, 14.453]]}, "run_times": ["melt and quench of 2 cells with the learned potential PET-MAD, 64 runs (165 atoms): 2,003 to 8,393 s each on 4 vCPUs (AMD EPYC, Intel Xeon).", "r²SCAN relaxation, 128 runs (165 atoms): 113 to 844 s each on 16 vCPUs (AMD EPYC, Intel Xeon).", "HSE06 single point, 4 runs (165 atoms): 447 to 680 s each on 16 vCPUs (AMD EPYC, Intel Xeon)."]}